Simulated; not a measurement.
{"formula": "Na2BePH", "space_group": "P2_1/m", "property": "effective masses", "method": {"name": "r²SCAN without spin–orbit coupling or phonons, as the bare bands' conductivity masses, averaged over each edge's carriers at 300 K", "program": "The DFT code and BoltzTraP2 26.3.1", "known_error": "In our tests against HSE06 with spin–orbit coupling, r²SCAN's mean masses were 8% off for the electrons of 12 semiconductors and 13% off for the holes of nine, which were mostly too light."}, "notes": ["A carrier's mass is the harmonic mean over directions.", "The distance to the next band is the least at one k-point, among the states within 0.1 eV of the edge.", "Coordinates of k are in the reciprocal axes of the conventional cell.", "The remaining notes are on the crystal's structure and ground state.", "The gap in r²SCAN is typically 20 to 30% too narrow, by our tests."], "caution": "Some of these results are doubtful; see the notes after them.", "values": {"electron_mass_mₑ": 0.49, "electron_masses_by_direction_mₑ": {"along b": 0.33, "along c": 0.33, "normal to the bc plane": 17}, "electron_density_of_states_mass_mₑ": 2.4, "effective_density_of_conduction_states_at_300_K_per_cm3": 9.5e+19, "conduction_bottom_at": "zone-boundary point k = (0, 0.5, 0.5)", "distance_to_the_next_conduction_band_eV": 0.0, "hole_mass_mₑ": 1.4, "hole_masses_by_direction_mₑ": {"at 7° from the normal to the bc plane": 0.74, "along b": 2.0, "at 7° from c": 3.0}, "hole_density_of_states_mass_mₑ": 3.3, "effective_density_of_valence_states_at_300_K_per_cm3": 1.5e+20, "valence_top_at": "near k = (0.42, 0.02, −0.63)", "distance_to_the_next_valence_band_eV": 0.24}, "structure": {"cell": {"a": 5.847, "b": 3.672, "c": 8.123, "beta": 109.74}, "sites": [["Na", "2e", 0.1817, 0.25, 0.4077], ["Na", "2e", 0.2246, 0.25, 0.9515], ["Be", "2e", 0.5483, 0.25, 0.7575], ["P", "2e", 0.6374, 0.25, 0.2861], ["H", "2e", 0.8142, 0.25, 0.8342]], "relaxed_in": "r²SCAN", "starting_structure": "a calculated one from the Alexandria database"}, "ground_state": {"method": "r²SCAN", "program": "dft", "energy_above_hull_meV_per_atom": 32, "magnetic_order": "none"}, "notes_on_the_results": {"notes": ["Two bands meet at the conduction bottom, to within 5 meV.", "HSE06 puts the valence top near k = (0, 0.33, 0), so the holes' masses may differ from these."]}, "run_times": {"this_property": ["r²SCAN single point with band energies, 2 runs (10 atoms, 60 k-points): 3 s (bands at 2 k-points) and 9 s (bands at 95 k-points) on 4 vCPUs (Intel Xeon).", "r²SCAN single point with band energies, 4 runs (10 atoms, 60 k-points): from 6 s (bands at 279 k-points) to 15 s (bands at 320 k-points) on 16 vCPUs (Intel Xeon), summing to 40 s.", "BoltzTraP2, band interpolation and Boltzmann transport (10 atoms, 5 bands, 597 irreducible k-points): 8 s on 4 vCPUs (AMD EPYC).", "Together these used 12 vCPU-minutes."]}}